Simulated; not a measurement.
{"formula": "Ga2TeSe2", "space_group": "I4_1md", "property": "point defect", "of": {"defect": "Se vacancy"}, "method": {"name": "HSE06 supercell at one k-point, with the atoms held where r²SCAN+rVV10 left them after a search in PBEsol, and corrected for its size", "program": "VASP 6.6.1, with our DFT code for the band gap and the permittivities, and pydefect 0.10.1 for the correction", "known_error": "Seven anion vacancies' levels were 0.5 eV from measured ones on average."}, "notes": ["Charges from +2 to −2 were calculated, in a supercell of 50 atoms whose images lie 10.7 Å apart. There, at one mean-value k-point, away from Γ, VASP relaxed 14 defect structures with PBEsol, and then, with r²SCAN+rVV10, the best at each charge that the defect held. A relaxation stops, often at its first step in the second functional, once it is predicted to gain under 4 meV more in the first or 8 meV in the second, and that gain is counted. One that runs out of steps may have up to 50 meV left. The size correction (after Kumagai and Oba) uses a static permittivity of 7.8 to 9.5 by axis.", "Only the nearest neighbours are listed, so longer bonds may be left out.", "The remaining notes are on the crystal's structure and ground state.", "The gap in r²SCAN+rVV10 is typically 20 to 30% too narrow, by our tests.", "With spin–orbit coupling a gap in r²SCAN+rVV10 is usually too narrow, so it needn't be nearer the real one than the gap without."], "caution": "Some of these results are doubtful; see the notes after them.", "values": {"host_band_gap_eV": 2.52, "stable_charges": [2, 0, -2], "further_charges_may_be_stable": true, "transition_levels": [{"charges": "+2/0", "above_valence_band_eV": 0.47, "below_conduction_band_eV": 2.05}, {"charges": "0/-2", "above_valence_band_eV": 1.83, "below_conduction_band_eV": 0.7}]}, "structure": {"cell": {"a": 7.279, "c": 10.672}, "sites": [["Ga", "8b", 0, 0.2252, 0], ["Te", "4a", 0, 0, 0.5994], ["Se", "8b", 0, 0.2497, 0.2256]], "relaxed_in": "r²SCAN+rVV10", "starting_structure": "a calculated one from the Materials Project"}, "ground_state": {"method": "r²SCAN+rVV10", "program": "our DFT code", "energy_above_hull_meV_per_atom": 0, "magnetic_order": "none"}, "notes_on_the_results": {"notes": ["VASP then ran HSE06 on five of the defect's structures and on the perfect cell, with the atoms held. Those are the states that were stable in r²SCAN or might become so, and the hybrid hasn't tested any other charge. The valence-band top is the perfect cell's highest level, moved by r²SCAN's step from its k-point to the true top, and the gap of 2.5 eV is HSE06's by our DFT code. These values leave out spin–orbit coupling, which narrows the ground state's gap by 0.17 eV.", "As the Fermi level rises through the gap, the defect's charge goes from +2 to 0, then −2. (+2/0) lies 0.47 eV above the valence-band top and 2.05 eV below the conduction-band bottom. It takes more than one electron at once (negative U), and there the charge +1 lies 0.89 eV higher. (0/−2) lies 1.83 eV above the valence-band top and 0.70 eV below the conduction-band bottom. It takes more than one electron at once, but there the charge −1 lies 0.01 eV higher, so near that a negative U isn't shown.", "Counting from the valence-band top, the study from r²SCAN+rVV10's energies, in the same gap, has (+2/0) at 0.30 eV; (0/−1) at 1.64 eV; (−1/−2) at 1.73 eV.", "At a charge of +2, one Ga atom nearby moves 1.2 Å away from the site, and then has 2 Se at 2.46 Å and 2 Te at 2.53 to 2.93 Å, while one other Ga atom moves 0.8 Å away from the site. At a charge of 0, its 3 nearest Ga (at first 2.41 to 2.46 Å away) move by up to 0.7 Å outwards and 0.5 Å inwards. At a charge of −2, its 3 nearest Ga (at first 2.41 to 2.46 Å away) move by 0.3 to 0.7 Å inwards.", "HSE06 often makes so wide a gap too narrow, by a few tenths of an eV or, in the widest, by over 2 eV, so levels may lie further from one edge or both than is given, and one just inside the true gap may be missed."]}, "run_times": {"this_property": ["Our DFT code, r²SCAN single point, 2 runs (10 atoms): 11 s (75 k-points) and 16 s (5×5×5 k-mesh) on 4 vCPUs (Intel Xeon 6975P-C).", "Our DFT code, r²SCAN single point with band energies, 3 runs (10 atoms, 75 k-points): from 13 s (bands at 4 k-points) to 23 s (bands at 43 k-points) on 4 vCPUs, summing to 56 s.", "Our DFT code, HSE06 single point with band energies (10 atoms, 75 k-points, bands at 1 k-point): 83 s on 16 vCPUs (AMD EPYC).", "Our DFT code, r²SCAN DFPT Γ-point phonons, permittivity and Born charges with their ground state (10 atoms, 75 k-points, further k-points of its own for the field's response): 49 s on 16 vCPUs (AMD EPYC).", "pydefect, finite-size charge corrections, 18 runs: 2 to 3 s each on 4 vCPUs, summing to 45 s.", "Its runs, timed or not, include those on the perfect crystal, and the semilocal search for the defect's structures."]}}